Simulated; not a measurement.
{"formula": "Y6CO2N3", "space_group": "C2/m", "property": "relaxed structure and formation energy", "method": {"name": "r²SCAN", "program": "dft", "known_error": "On compounds other than oxides and halides in our tests, it missed measured formation enthalpies by 0.06 eV per atom and volumes by 1.6% on average. Its competing phases and elements may have used any of our builds. Put on one zero, their energies agreed within 0.13 meV per atom in nine of ten, but about one magnetic run in fifty ended in another state."}, "notes": ["A learned potential took the relaxation's first steps, and DFT finished it. No distortion of lower symmetry was looked for, except any that an order of spins or orbitals brings, so the crystal may be unstable against one.", "The hull is built from a list of measured and predicted phases of these elements, in the same method. Most of those were relaxed by a learned potential and then loosely by DFT, which in a few left the potential's cell as it was.", "In our tests the cohesive energies of 22 transition metals missed by 0.4 eV per atom on average, and a compound carries its elements' errors in proportion.", "The states at the Fermi level are averaged over about 0.1 eV.", "A label such as Y1 counts that element's sites, in the structure's order.", "The formation energy is relative to hcp Y (ferromagnetic in r²SCAN, unlike the real metal; the moments lower that metal by about 40 meV per Y atom), graphite, O₂ molecules and N₂ molecules.", "Our list of phases has no other structure of this formula, so none was compared."], "structure": {"cell": {"a": 5.995, "b": 10.382, "c": 6.004, "beta": 109.45}, "sites": [["Y", "4i", 0.2445, 0, 0.746], ["Y", "8j", 0.2497, 0.1645, 0.256], ["C", "2a", 0, 0, 0], ["O", "4g", 0, 0.3338, 0], ["N", "2d", 0, 0.5, 0.5], ["N", "4h", 0, 0.1663, 0.5]], "relaxed_in": "r²SCAN", "before_relaxation": {"source": "a calculated one from the Alexandria database", "space_group": "C2/m", "cell": {"a": 6.03, "b": 10.437, "c": 6.035, "beta": 109.47}, "sites": [["Y", "4i", 0.2442, 0, 0.7461], ["Y", "8j", 0.2497, 0.1644, 0.2563], ["C", "2a", 0, 0, 0], ["O", "4g", 0, 0.3338, 0], ["N", "2d", 0, 0.5, 0.5], ["N", "4h", 0, 0.1663, 0.5]]}}, "values": {"formation_energy_eV_per_atom": -2.206, "energy_above_hull_meV_per_atom": 0, "cohesive_energy_eV_per_atom": 6.57, "band_gap_eV": 0.0, "states_at_fermi_level_per_eV_per_atom": 0.13, "unenhanced_sommerfeld_coefficient_mJ_per_K2_per_mol_of_atoms": 0.31, "density_g_per_cm3": 5.84, "volume_Å3_per_atom": 14.68, "magnetic_order": "none", "dimensions_of_bonding": 3, "is_polar": false, "nearest_neighbours_Å": {"Y–N": 2.42, "Y–C": 2.44, "Y–O": 2.47}, "neighbours": {"Y1": "3 N (2 at 2.42 and 1 at 2.46 Å), 1 C at 2.44 Å and 2 O at 2.47 Å [YN₃CO₂ octahedron]", "Y2": "3 N (2 at 2.42 and 1 at 2.45 Å), 1 C at 2.45 Å and 2 O at 2.48 Å [YN₃CO₂ octahedron]", "C": "6 Y (2 at 2.44 and 4 at 2.45 Å)", "O": "6 Y (2 at 2.47 and 4 at 2.48 Å)", "N1": "6 Y (4 at 2.42 and 2 at 2.46 Å)", "N2": "6 Y (4 at 2.42 and 2 at 2.45 Å)"}, "shortest_distances_of_other_pairs_Å": {"Y–Y": 3.4}, "lowest_mixture_of_other_formulas": [{"formula": "Y6ON5", "space_group": "C2/m", "share_of_atoms": 0.5, "formation_energy_eV_per_atom": -2.211, "structure_is_from": "Alexandria"}, {"formula": "Y6C2O3N", "space_group": "C2/m", "share_of_atoms": 0.5, "formation_energy_eV_per_atom": -2.198, "structure_is_from": "Alexandria"}], "energy_above_that_mixture_meV_per_atom": -2}, "notes_on_the_results": {"notes": ["Through its 1 C, 2 O and 3 N, each Y shares edges with 12 Y, and corners with 6 Y (Y–N/C/O–Y 179 to 180°).", "The relaxed crystal is itself among the listed phases, one from Alexandria.", "No lower state came from starting with parallel spins."]}, "run_times": {"relaxation_and_ground_state": ["The learned potential PET-MAD, first guess at the structure, which DFT may not use (12 atoms): 14 s on 4 vCPUs (AMD EPYC).", "r²SCAN single point, 2 runs (12 atoms): 13 s (192 k-points, light settings) and 15 s (60 k-points, spin-polarised) on 4 vCPUs (AMD EPYC).", "r²SCAN single point, 3 runs (12 atoms): from 9 s to 11 s (both of those: 192 k-points, spin-polarised, light settings) on 16 vCPUs (AMD EPYC), summing to 30 s.", "r²SCAN relaxation (12 atoms, 6×6×6 k-mesh, 5 steps): 13 s on 16 vCPUs (AMD EPYC).", "r²SCAN single point with band energies (12 atoms, 256 k-points, bands at 402 k-points): 13 s on 16 vCPUs (AMD EPYC).", "Together these used 18 vCPU-minutes."]}}